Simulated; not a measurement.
{"formula": "DyRhIn", "space_group": "P-62m", "property": "Bader charges", "method": {"name": "r²SCAN, with Bader's analysis of the density", "program": "our DFT code", "known_error": "In our tests on ten compounds of lanthanides with 4f in the core, our DFT code's charge on the lanthanide was 0.03 to 0.08 e higher than VASP's, and no other element's differed by more."}, "notes": ["Sites are numbered by element in the order of the structure's list, and are given only where an element's atoms differ by 0.05 e or more.", "A Bader charge is not an oxidation state: in a salt it's usually smaller, and in an alloy it also counts how the atoms share the space.", "Our own script averages the atoms' charges, and gives any maximum of the density on a bond between two like atoms of a non-metal or metalloid to those atoms.", "Electrons between the atoms, as in an electride, count as an atom's unless the density has a maximum there.", "The remaining notes are on the crystal's structure and ground state.", "A real form can lie above another if it is made at high pressure or temperature. DFT can also misrank two forms, as r²SCAN puts rutile above anatase, and hcp Co above bcc.", "Dy is calculated as trivalent, with its 4f electrons held in the core, so their moment and levels are left out. Its PAW file is pslibrary's, regenerated with an added f projector that was set by agreement with VASP."], "caution": "The crystal's structure or ground state is in some doubt; see the notes after the results.", "structure": {"cell": {"a": 7.469, "c": 3.9}, "sites": [["Dy", "3f", 0.4068, 0, 0], ["Rh", "1a", 0, 0, 0], ["Rh", "2d", "1/3", "2/3", 0.5], ["In", "3g", 0.7437, 0, 0.5]], "relaxed_in": "r²SCAN", "starting_structure": "a measured one from the Crystallography Open Database"}, "values": {"mean_charges_e": {"Dy": 1.54, "Rh": -1.48, "In": -0.06}, "charges_of_unlike_sites_e": {"Rh1": -1.31, "Rh2": -1.56}, "mean_basin_volumes_Å3": {"Dy": 16.9, "Rh": 24.4, "In": 21.5}}, "ground_state": {"method": "r²SCAN", "program": "our DFT code", "energy_above_hull_meV_per_atom": 6, "magnetic_order_without_4f_moments": "none"}, "notes_on_the_results": {"notes": ["The remaining notes are on the crystal's structure and ground state.", "The crystal lies 6 meV per atom above another structure of this formula, one built by analogy with a form of LuRhIn, in space group Pnma."]}, "run_times": {"this_property": ["Our DFT code, r²SCAN single point with Bader charges (9 atoms, 637 k-points): 27 s on 4 vCPUs (AMD EPYC)."]}}